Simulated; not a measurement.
{"formula": "Mn6Ga29", "space_group": "P-1", "property": "vacancy", "of": {"defect": "Ga vacancy", "site": ["Ga", "2i", 0.0538, 0.8958, 0.0247], "charge": 0}, "method": {"name": "r²SCAN supercell, relaxed in a fixed cell", "program": "dft", "known_error": "In 25 pure metals the vacancy's energy was 0.3 eV from the measured one on average and up to 1.1 eV off; no alloy or metallic compound was checked, and of magnetic compounds only two oxides, whose O vacancies were 0.3 and 0.9 eV too high."}, "notes": ["It is in an antiferromagnetic supercell of 140 atoms that repeats every 11.7 Å.", "An element's sites are numbered in the order in which the structure lists them.", "The remaining notes are on the crystal's structure and ground state.", "r²SCAN can give a metal moments that are too large, or that the real one lacks, and can choose the wrong order."], "caution": "Some of these results are doubtful; see the notes after them.", "values": {"formation_energy_with_its_atom_put_in_its_element_eV": 0.19, "the_same_with_no_atom_moved_eV": 0.92, "element_as": "α-Ga (space group Cmce)", "change_of_net_moment_muB": 0.1}, "structure": {"cell": {"a": 6.241, "b": 9.999, "c": 18.687, "alpha": 90.68, "beta": 91.03, "gamma": 90.56}, "sites": [["Mn", "2i", 0.0018, 0.3361, 0.335], ["Mn", "2i", 0.0052, 0.6546, 0.0033], ["Mn", "2i", 0.0103, 0.3515, 0.6734], ["Mn", "2i", 0.4834, 0.1532, 0.8281], ["Mn", "2i", 0.497, 0.8452, 0.4948], ["Mn", "2i", 0.499, 0.1585, 0.1644], ["Ga", "2i", 0.0129, 0.0708, 0.3401], ["Ga", "2i", 0.0353, 0.4994, 0.5634], ["Ga", "2i", 0.0542, 0.5025, 0.8967], ["Ga", "2i", 0.064, 0.4883, 0.228], ["Ga", "2i", 0.0538, 0.8958, 0.0247], ["Ga", "2i", 0.1378, 0.1409, 0.7276], ["Ga", "2i", 0.1881, 0.0021, 0.5207], ["Ga", "2i", 0.1865, 0.9941, 0.8534], ["Ga", "2i", 0.192, 0.9943, 0.1791], ["Ga", "2i", 0.218, 0.7809, 0.4043], ["Ga", "2i", 0.2416, 0.2417, 0.079], ["Ga", "2i", 0.2461, 0.7504, 0.7522], ["Ga", "2i", 0.2532, 0.2565, 0.4234], ["Ga", "2i", 0.2485, 0.7582, 0.5825], ["Ga", "2i", 0.2469, 0.2451, 0.5898], ["Ga", "2i", 0.248, 0.2447, 0.2498], ["Ga", "2i", 0.2581, 0.2561, 0.9156], ["Ga", "2i", 0.2629, 0.7438, 0.2506], ["Ga", "2i", 0.2523, 0.7446, 0.9173], ["Ga", "2i", 0.2814, 0.7175, 0.0951], ["Ga", "2i", 0.3083, 0.4985, 0.3515], ["Ga", "2i", 0.317, 0.5182, 0.6754], ["Ga", "2i", 0.3178, 0.4921, 0.0225], ["Ga", "2i", 0.3211, 0.3618, 0.7821], ["Ga", "2i", 0.4258, 0.011, 0.396], ["Ga", "2i", 0.4419, 0.6057, 0.4792], ["Ga", "2i", 0.447, 0.9951, 0.0622], ["Ga", "2i", 0.464, 0.9859, 0.727], ["Ga", "2i", 0.4749, 0.4272, 0.1635]], "relaxed_in": "r²SCAN", "starting_structure": "a calculated one from the Materials Project"}, "ground_state": {"method": "r²SCAN", "program": "dft", "energy_above_hull_meV_per_atom": 51, "magnetic_order": "antiferromagnetic"}, "notes_on_the_results": {"notes": ["Of the sites that DFT relaxed, the cheapest is Ga5.", "Relaxing moves the nearest atoms: 5 Ga by 0.07 to 0.65 Å inwards; 1 Mn by 0.08 Å outwards. The distances that shorten by 0.4 Å or more, to under 3.6 Å, are 1 Ga–Ga from 3.47 to 2.98 Å and 1 Ga–Ga from 3.68 to 3.06 Å.", "A learned potential (PET-OMat) gave DFT its first guesses, and found no other low minimum by pushing the atoms around this vacancy. From the undistorted crystal, DFT reached the same energy. Also relaxed: Ga24, at the same energy (its largest move is Ga's 1.34 Å and its shortest new contact is Ga–Mn at 2.39 Å); Ga6, at the same energy (its largest move is Ga's 1.34 Å and its shortest new contact is Ga–Ga at 2.81 Å); Ga26, 0.03 eV higher (its largest move is Ga's 0.65 Å and its shortest new contact is Ga–Ga at 3.04 Å); Ga14 from the undistorted crystal, whose vacancy moves to a neighbouring Ga26 site, 0.08 eV higher; Ga29, 0.17 eV higher; Ga1, 0.18 eV higher; Ga21, 0.60 eV higher; Ga8, 0.68 eV higher; Ga9, 0.69 eV higher; Ga2, 0.72 eV higher; Ga4, 0.75 eV higher; Ga27, 0.75 eV higher; and 6 more. Part of that comparison is only on the relaxation's coarser k-points. Ga18, Ga22, Ga19, Ga17, Ga20, Ga13, Ga15 and Ga10 don't count, since on relaxing a neighbour moves into the vacancy. Further sites were relaxed only with that potential, which puts Ga16 and Ga12 higher, though it can misrank them, but can't rule out Ga7.", "The crystal lies above a mixture that has elemental Ga, so Ga's chemical potential in it may be above the element's, which would raise the energy by as much."]}, "run_times": {"this_property": ["Choice of a supercell: 2 s on 16 vCPUs (Intel Xeon).", "The learned potential PET-OMat, relaxations of a supercell with a vacancy (139 atoms, 29 defect positions): 10 min on 16 vCPUs (Intel Xeon).", "r²SCAN relaxation in a fixed cell, 55 runs (12 k-points, spin-polarised): from 8.9 min (139 atoms, 5 steps) to 62 min (139 atoms, 13 steps) on 16 vCPUs, summing to 20 h.", "r²SCAN single point, 6 runs (spin-polarised): from 11 min (70 atoms, 150 k-points) to 32 min (139 atoms, 75 k-points) on 32 vCPUs (Intel Xeon), summing to 2.7 h.", "r²SCAN single point (70 atoms, 24 k-points, spin-polarised): 8 s on one H100 GPU.", "r²SCAN single point, 26 runs (139 atoms, 12 k-points, spin-polarised): 5.7 to 14 min each on 16 vCPUs, summing to 3.9 h.", "Together these used 471 vCPU-hours and 8 s of an H100.", "Its runs, timed or not, include those on the perfect crystal, but not any shared ones behind its element's energy."]}}